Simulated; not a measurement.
{"formula": "MgGa2S4", "space_group": "C2/c", "property": "the electronic permittivity and Born charges in a chosen functional, on the same structure", "method": {"name": "the electrons' response, starting from the crystal as relaxed in r²SCAN", "program": "our DFT code", "settings": {"functional": "r2scan"}, "run_in": "r²SCAN", "as_run": ["Our DFT code calculated the response to a field by perturbation theory in r²SCAN, on the structure from r²SCAN."], "by_quantity": ["birefringence: r²SCAN, on the structure from r²SCAN, of the electrons alone, at long wavelengths; in size", "electronic permittivity: r²SCAN, on the structure from r²SCAN", "refractive index: r²SCAN, on the structure from r²SCAN, of the electrons alone, at long wavelengths"], "in_general": "Perturbation theory in the chosen functional, with no U, gives the electrons' response to a uniform field, with local fields and exchange and correlation. The structure and magnetic order stay the ground state's, so a difference between functionals is the electrons' alone. Against about 20 crystals' measurements, the mean permittivity in PBEsol was typically 10% high, in r²SCAN 4% high and in HSE06 2% off, more at narrow gaps. Our DFT code, or in a repeat VASP, gives the permittivity and the Born charges, and our own scripts impose the crystal's symmetry and the charges' sum rule, and take square roots for the indices."}, "notes": ["Our DFT code calculated the response to a field by perturbation theory in r²SCAN, on the structure from r²SCAN."], "values": {"electronic_permittivity_in_r²SCAN": 5.15, "refractive_index_in_r²SCAN": 2.269, "birefringence_in_r²SCAN": 0.078}, "structure": {"cell": {"a": 12.861, "b": 22.63, "c": 6.411, "beta": 108.52}, "sites": [["Mg", "4e", 0, 0.044, 0.25], ["Mg", "4e", 0, 0.2188, 0.25], ["Mg", "4e", 0, 0.8699, 0.25], ["Ga", "8f", 0.1859, 0.2996, 0.8546], ["Ga", "8f", 0.2107, 0.3748, 0.3838], ["Ga", "8f", 0.215, 0.4597, 0.8849], ["S", "8f", 0.1061, 0.0442, 0.9802], ["S", "8f", 0.1078, 0.1325, 0.4803], ["S", "8f", 0.117, 0.3025, 0.4894], ["S", "8f", 0.1281, 0.217, 0.9959], ["S", "8f", 0.13, 0.3821, 0.0029], ["S", "8f", 0.1384, 0.4594, 0.5022]], "relaxed_in": "r²SCAN", "starting_structure": "a calculated one from the Materials Project"}, "notes_on_the_results": {"notes": ["Electronic permittivity ε∞, with the ions held: 5.17 along b, and from 4.96 to 5.31 in the plane of a and c, with a mean of 5.15. Well below the gap and above the vibrations, the mean gives a refractive index of 2.269, and the birefringence is 0.078.", "Born charges in e, as means over directions, with their range over an element's sites: Mg +2.21 to +2.58, Ga +2.48 to +2.59, S −1.92 to −1.80."]}, "run_times": {"this_calculation": ["Our DFT code, r²SCAN single point (42 atoms, 20 k-points): 18 s on 16 vCPUs (Intel Xeon).", "Our DFT code, r²SCAN DFPT permittivity and Born charges with their ground state (42 atoms, 20 k-points, 20-point k-mesh for the density and further k-points of its own for the field's response): 83 s on 16 vCPUs (AMD EPYC).", "Together these used 27 vCPU-minutes."]}}